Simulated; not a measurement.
{"formula": "Hf4C2BiSe", "space_group": "P-6m2", "property": "Bader charges", "method": {"name": "r²SCAN, with Bader's analysis of the density", "program": "our DFT code", "known_error": "In our tests on over 100 crystals, our DFT code's and VASP's mean charges of an element differed by 0.01 e in the median, and by about 0.3 e at most, in perchlorates, where our DFT code's match a calculation with all the electrons."}, "notes": ["Sites are numbered by element in the order of the structure's list, and are given only where an element's atoms differ by 0.05 e or more.", "A Bader charge is not an oxidation state: in a salt it's usually smaller, and in an alloy it also counts how the atoms share the space.", "Our own script averages the atoms' charges, and gives any maximum of the density on a bond between two like atoms of a non-metal or metalloid to those atoms.", "Electrons between the atoms, as in an electride, count as an atom's unless the density has a maximum there.", "The values leave out spin–orbit coupling."], "values": {"mean_charges_e": {"Hf": 1.73, "C": -2.31, "Bi": -0.98, "Se": -1.32}, "charges_of_unlike_sites_e": {"Hf1": 1.81, "Hf2": 1.65}, "mean_basin_volumes_Å3": {"Hf": 13.3, "C": 14.9, "Bi": 29.5, "Se": 23.4}}, "structure": {"cell": {"a": 3.44, "c": 13.268}, "sites": [["Hf", "2g", 0, 0, 0.3544], ["Hf", "2h", "1/3", "2/3", 0.1782], ["C", "2i", "2/3", "1/3", 0.2663], ["Bi", "1a", 0, 0, 0], ["Se", "1d", "1/3", "2/3", 0.5]], "relaxed_in": "r²SCAN", "starting_structure": "a calculated one from the Open Quantum Materials Database"}, "ground_state": {"method": "r²SCAN", "program": "our DFT code", "energy_above_hull_meV_per_atom": 14, "magnetic_order": "none"}, "run_times": {"this_property": ["Our DFT code, r²SCAN single point with Bader charges (8 atoms, 784 k-points): 65 s on 4 vCPUs (AMD EPYC)."]}}